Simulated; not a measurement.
{"formula": "Sc3Au5", "space_group": "P-62m", "property": "orbital make-up of the electronic states", "method": {"name": "r²SCAN, with Löwdin's projections of the states", "program": "our DFT code", "known_error": "In our tests on 61 crystals, our DFT code and VASP agreed within 0.05 eV on a centre and 1 point on a share nine times in ten, but another choice of orbitals often changes a share by 10 to 60% of itself, and typically moves a centre by 0.1 eV, or by 0.3 for an early metal's d and 0.7 for a metal's p."}, "notes": ["Our DFT code projects the states on free atoms' orbitals, made orthogonal by Löwdin's method, and our own script averages over energy, so counts and shares are approximate.", "A shell's centre is the mean energy of the middle 80% of its filled states, over all its element's atoms, and its marks are the means around their 10% and 90% points. Its count includes its share of the bonds, so a formally empty shell has one too.", "Energies are from the Fermi level, and states are counted down to −12 eV, or −17 for Sc 3d. A shell may have gaps between its marks, so its centre is a mean and needn't be a level. Weight in a distant band can pull a mark far out, and the centre too.", "Densities of states are of both spins, and are converged to about 5%, except beside narrow peaks and in dips. Those at the Fermi level are averaged over about 0.1 eV, so beside a steep edge they take in its tail.", "The rest of the states lies in shells that aren't named, such as most elements' outer s, or in no orbital, as between the atoms. Most metals' empty p shells aren't projected on, so their neighbours' counts and shares take in part of that weight.", "The d shell of Sc is wide enough to take in part of the neighbours' states, so its weight in the filled states and at the Fermi level can be too high.", "These states are calculated without spin–orbit coupling, which would split Au 5d."], "values": {"filled_shells": {"Sc 3d": {"electrons_per_atom": 1.9, "centre_eV": -2.68, "lower_mark_eV": -6.3, "upper_mark_eV": -0.3}, "Au 5d": {"electrons_per_atom": 9.6, "centre_eV": -5.15, "lower_mark_eV": -6.5, "upper_mark_eV": -3.7}}, "states_at_the_fermi_level_per_eV_per_atom": 0.57, "mean_states_per_eV_per_atom_in_ranges_from_the_fermi_level": {"−1.5 to 0 eV": 0.4, "−0.3 to 0 eV": 0.43, "0 to 0.3 eV": 0.68, "0 to 1.5 eV": 0.86}, "shares_at_the_fermi_level_percent": {"Sc 3d": 59, "Au 5d": 9, "the rest": 32}, "states_at_the_fermi_level_per_eV_per_atom_of_its_element": {"Sc 3d": 0.9, "Au 5d": 0.082}}, "structure": {"cell": {"a": 7.219, "c": 3.403}, "sites": [["Sc", "3f", 0.3906, 0, 0], ["Au", "2d", "1/3", "2/3", 0.5], ["Au", "3g", 0.7704, 0, 0.5]], "relaxed_in": "r²SCAN", "starting_structure": "a calculated one from the Alexandria database"}, "ground_state": {"method": "r²SCAN", "program": "our DFT code", "energy_above_hull_meV_per_atom": 88, "magnetic_order": "none"}, "notes_on_the_results": {"notes": ["Within 1.5 eV of the Fermi level the density of states, per eV and atom and averaged over about 0.1 eV, is highest (1.30) at +1.00 eV. Within 1.5 eV of the Fermi level it is lowest (0.26) at −1.20 eV."]}, "run_times": {"this_property": ["Our DFT code, r²SCAN single point with density of states (8 atoms, 360 k-points, 2,299-point k-mesh for the density of states): 1.7 min on 4 vCPUs (Intel Xeon)."]}}